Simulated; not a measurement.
{"formula": "NbMo2Si6", "space_group": "C222", "property": "orbital make-up of the electronic states", "method": {"name": "r²SCAN, with Löwdin's projections of the states", "program": "our DFT code", "known_error": "In our tests on 61 crystals, our DFT code and VASP agreed within 0.05 eV on a centre and 1 point on a share nine times in ten, but another choice of orbitals often changes a share by 10 to 60% of itself, and typically moves a centre by 0.1 eV, or by 0.3 for an early metal's d and 0.7 for a metal's p."}, "notes": ["Our DFT code projects the states on free atoms' orbitals, made orthogonal by Löwdin's method, and our own script averages over energy, so counts and shares are approximate.", "A shell's centre is the mean energy of the middle 80% of its filled states, over all its element's atoms, and its marks are the means around their 10% and 90% points. Its count includes its share of the bonds, so a formally empty shell has one too.", "Energies are from the Fermi level, and states are counted down to −17 eV. A shell may have gaps between its marks, so its centre is a mean and needn't be a level. Weight in a distant band can pull a mark far out, and the centre too.", "Densities of states are of both spins, and are converged to about 5%, except beside narrow peaks and in dips. Those at the Fermi level are averaged over about 0.1 eV, so beside a steep edge they take in its tail.", "The rest of the states lies in shells that aren't named, such as most elements' outer s, or in no orbital, as between the atoms. Most metals' empty p shells aren't projected on, so their neighbours' counts and shares take in part of that weight."], "structure": {"cell": {"a": 4.683, "b": 8.054, "c": 6.535}, "sites": [["Nb", "2a", 0, 0, 0], ["Mo", "4k", 0.25, 0.25, 0.6649], ["Si", "4g", 0, 0.3378, 0], ["Si", "8l", 0.2419, 0.418, 0.3349]], "relaxed_in": "r²SCAN", "starting_structure": "a calculated one from the Alexandria database"}, "values": {"filled_shells": {"Nb 4d": {"electrons_per_atom": 4.8, "centre_eV": -3.09, "lower_mark_eV": -7.9, "upper_mark_eV": -0.6}, "Mo 4d": {"electrons_per_atom": 5.7, "centre_eV": -3.16, "lower_mark_eV": -7.3, "upper_mark_eV": -0.8}, "Si 3p": {"electrons_per_atom": 2.6, "centre_eV": -4.83, "lower_mark_eV": -10.0, "upper_mark_eV": -2.0}}, "states_at_the_fermi_level_per_eV_per_atom": 0.25, "mean_states_per_eV_per_atom_in_ranges_from_the_fermi_level": {"−1.5 to 0 eV": 0.3, "−0.3 to 0 eV": 0.26, "0 to 0.3 eV": 0.28, "0 to 1.5 eV": 0.25}, "shares_at_the_fermi_level_percent": {"Mo 4d": 55, "Nb 4d": 24, "Si 3p": 12, "the rest": 9}, "states_at_the_fermi_level_per_eV_per_atom_of_its_element": {"Nb 4d": 0.55, "Mo 4d": 0.62, "Si 3p": 0.046}}, "ground_state": {"method": "r²SCAN", "program": "our DFT code", "energy_above_hull_meV_per_atom": 32, "magnetic_order": "none"}, "notes_on_the_results": {"notes": ["Within 1.5 eV of the Fermi level the density of states, per eV and atom and averaged over about 0.1 eV, is highest (0.74) at the upper end of that range. Within 1.5 eV of the Fermi level it is lowest (0.021) at +0.75 eV."]}, "run_times": {"this_property": ["Our DFT code, r²SCAN single point with density of states (9 atoms, 486 k-points, 2,560-point k-mesh for the density of states): 27 s on 16 vCPUs (AMD EPYC)."]}}